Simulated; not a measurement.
{"formula": "Li2MnZr6Cl15", "space_group": "I4/mmm", "property": "relaxed structure and formation energy", "method": {"name": "r²SCAN", "program": "dft", "known_error": "On oxides and halides in our tests, it missed measured formation enthalpies by 0.07 eV per atom and volumes by 1% on average. Its competing phases and elements may have used any of our builds. Put on one zero, their energies agreed within 0.13 meV per atom in nine of ten, but about one magnetic run in fifty ended in another state."}, "notes": ["A learned potential took the relaxation's first steps, and DFT finished it. No distortion of lower symmetry was looked for, except any that an order of spins or orbitals brings, so the crystal may be unstable against one.", "The hull is built from a list of measured and predicted phases of these elements, in the same method. Most of those were relaxed by a learned potential and then loosely by DFT, which in a few left the potential's cell as it was.", "In our tests the cohesive energies of 22 transition metals missed by 0.4 eV per atom on average, and a compound carries its elements' errors in proportion.", "A label such as Zr1 counts that element's sites, in the structure's order.", "Our list of phases has no other structure of this formula, so none was compared.", "The relaxed crystal is itself among the listed phases, one from the Materials Project.", "The gap of a halide in r²SCAN is typically 25 to 35% too narrow, by our tests."], "structure": {"cell": {"a": 10.471, "c": 10.234}, "sites": [["Li", "4d", 0, 0.5, 0.25], ["Mn", "2a", 0, 0, 0], ["Zr", "4e", 0, 0, 0.2382], ["Zr", "8i", 0.2288, 0, 0], ["Cl", "2b", 0, 0, 0.5], ["Cl", "4c", 0, 0.5, 0], ["Cl", "8h", 0.2442, 0.2442, 0], ["Cl", "16n", 0, 0.249, 0.2506]], "relaxed_in": "r²SCAN", "before_relaxation": {"source": "a calculated one from the Materials Project", "space_group": "I4/mmm", "cell": {"a": 10.632, "c": 10.431}, "sites": [["Li", "4d", 0, 0.5, 0.25], ["Mn", "2a", 0, 0, 0], ["Zr", "4e", 0, 0, 0.2357], ["Zr", "8i", 0.2272, 0, 0], ["Cl", "2b", 0, 0, 0.5], ["Cl", "4c", 0, 0.5, 0], ["Cl", "8h", 0.2416, 0.2416, 0], ["Cl", "16n", 0, 0.2465, 0.2453]]}}, "values": {"formation_energy_eV_per_atom": -1.927, "energy_above_hull_meV_per_atom": 0, "cohesive_energy_eV_per_atom": 4.43, "band_gap_eV": 1.34, "gap_is_direct": false, "least_direct_gap_eV": 1.41, "density_g_per_cm3": 3.4, "volume_Å3_per_atom": 23.38, "magnetic_order": "none", "dimensions_of_bonding": 3, "is_polar": false, "nearest_neighbours_Å": {"Mn–Zr": 2.4, "Li–Cl": 2.56, "Zr–Cl": 2.56}, "neighbours": {"Li": "6 Cl (2 at 2.56 and 4 at 2.63 Å) [LiCl₆ octahedron]", "Mn": "6 Zr (4 at 2.40 and 2 at 2.44 Å) [octahedron]", "Zr1 and Zr2": "1 Mn at 2.40 to 2.44 Å and 5 Cl at 2.56 to 2.84 Å", "Cl1": "2 Zr at 2.68 Å (180° apart)", "Cl2": "2 Li at 2.56 Å (180° apart) and 2 Zr at 2.84 Å", "Cl3": "2 Zr at 2.56 Å (83° apart)", "Cl4": "2 Zr at 2.57 and 2.61 Å and 1 Li at 2.63 Å"}, "shortest_distances_of_other_pairs_Å": {"Zr–Zr": 3.39, "Li–Zr": 3.82}, "lowest_mixture_of_other_formulas": [{"formula": "MnZr6Cl14", "space_group": "Cmce", "share_of_atoms": 0.438, "formation_energy_eV_per_atom": -1.922, "structure_is_from": "the Materials Project"}, {"formula": "ZrCl2", "space_group": "R3m", "share_of_atoms": 0.375, "formation_energy_eV_per_atom": -1.962, "structure_is_from": "the Materials Project"}, {"formula": "LiCl", "space_group": "Fm-3m", "share_of_atoms": 0.167, "formation_energy_eV_per_atom": -2.071, "structure_is_from": "the Materials Project"}, {"formula": "Mn", "share_of_atoms": 0.021}], "energy_above_that_mixture_meV_per_atom": -6}, "notes_on_the_results": {"notes": ["Through its 6 Cl, Li shares edges with 4 Zr, and corners with 2 Li (Li–Cl–Li 180°) and 4 Zr. Through its 5 Cl, Zr1 shares corners with 4 Li and 5 Zr (Zr–Cl–Zr 82 to 180°). Through its 5 Cl, Zr2 shares edges with 2 Li, and corners with 5 Zr (Zr–Cl–Zr 82 to 180°). That count leaves out Mn.", "The formation energy is relative to bcc Li, antiferromagnetic δ-Mn (lower in r²SCAN than its usual form), ω-Zr (lower in r²SCAN than its usual form) and Cl₂ molecules.", "No moments survive from a start with parallel spins.", "The band gap is indirect, from Γ to the zone-boundary point k = (1, 0, 0). The least direct gap lies at the zone-boundary point k = (1, 0, 0). Here k is in the reciprocal axes of the conventional cell."]}, "run_times": {"relaxation_and_ground_state": ["The learned potential PET-OMat, first guess at the structure, which DFT may not use (24 atoms): 8 s on 4 vCPUs (AMD EPYC).", "r²SCAN single point, 2 runs (24 atoms): 32 s (3×3×3 k-mesh, spin-polarised) and 39 s (4×4×4 k-mesh) on 4 vCPUs (Intel Xeon).", "r²SCAN single point, 2 runs (24 atoms, 4×4×4 k-mesh, spin-polarised): 23 to 26 s each on 16 vCPUs (Intel Xeon).", "r²SCAN relaxation (24 atoms, 3×3×3 k-mesh, 5 steps): 11 s on 16 vCPUs (Intel Xeon).", "r²SCAN single point with band energies (24 atoms, 3×3×3 k-mesh, bands at 25 k-points): 22 s on 16 vCPUs (Intel Xeon).", "r²SCAN single point with band energies (24 atoms, 3×3×3 k-mesh, bands at 6 k-points): 24 s on 4 vCPUs (Intel Xeon).", "Together these used 29 vCPU-minutes."]}}